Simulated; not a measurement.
{"formula": "Y3GaS", "space_group": "P2_1/m", "property": "altermagnetism and spin splitting", "method": {"name": "r²SCAN+rVV10", "program": "dft", "known_error": "Its classing of a given order agreed with a second analysis for all 137 antiferromagnets in our tests, so it is as sure as the calculated order and structure."}, "caution": "The crystal's structure or ground state is in some doubt; see the notes after the results.", "values": {"is_altermagnet": false, "largest_spin_moment_within_a_sphere_μB": 0.17}, "structure": {"cell": {"a": 7.917, "b": 3.911, "c": 8.326, "beta": 98.66}, "sites": [["Y", "2e", 0.0802, 0.25, 0.3172], ["Y", "2e", 0.3052, 0.25, 0.9704], ["Y", "2e", 0.612, 0.25, 0.371], ["Ga", "2e", 0.6528, 0.25, 0.7528], ["S", "2e", 0.151, 0.25, 0.6497]], "relaxed_in": "r²SCAN+rVV10", "starting_structure": "a calculated one from the Alexandria database"}, "ground_state": {"method": "r²SCAN+rVV10", "program": "dft", "energy_above_hull_meV_per_atom": 64, "magnetic_order": "antiferromagnetic", "kind_of_order_is_decided_in_this_method": false}, "notes_on_the_results": {"notes": ["In the calculated order, spins are parallel out to 7.92 Å, and opposed in all of the Y2–Y2 pairs at 8.33 Å and in all at 8.78 Å. An element's sites are numbered as they come in the structure. The real crystal's pattern can be another.", "It isn't an altermagnet, since a translation takes one spin's atoms to the other's, which makes the two spins' bands the same at every k-point. None of the orders that were searched is one.", "The remaining notes are on the crystal's structure and ground state.", "Another structure of this formula, one built by analogy with a form of Zr₃GaS, in space group Cmcm, lies 54 meV per atom below the crystal.", "The magnetic order is undecided, since the lowest states are too close to rank with confidence. Only some starts reach its moments, and DFT often gives such a metal moments that the real one lacks, so this one's may not be real."]}}